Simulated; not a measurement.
{"material": "amorphous Lu₀.₇Y₀.₃O₁.₂₉N₀.₁₄ on GaN", "family": "amorphous insulators on GaN and silicon carbide", "design": {"channel": "GaN", "host": "Lu", "guest": "Y", "share": 0.3, "nitrogen": 0.1}, "what": "one periodic stack of amorphous Lu₀.₇Y₀.₃O₁.₂₉N₀.₁₄ and GaN(0001), with two interfaces", "formula": "Ga120Lu30Y13H18N127O63", "method": "Quenched from the melt with the learned potential PET-MAD, and partly relaxed in r²SCAN with the channel's inner planes held. The barriers use this stack's line-up, HSE06 edges for the channel, and dielectric-dependent PBE0 edges for the vibrating glass. The channel is two mirrored halves, whose backs are capped with hydrogen and face each other across a gap.", "check_against_measurements": {"summary": "Barriers for holes were compared with 18 photoemission values from three groups, mostly of simple oxides on GaN. A change of insulator within one group's values was 0.63 eV off, against 1.03 eV for predicting no change, but among the metal oxides alone it was hardly better than predicting no change. Barriers for electrons failed the same check (1.6 eV off, no better than no change), and oxynitrides, the interface's own dipole and the other properties are unchecked.", "properties": {"barrier for holes": {"bar": "missed, with an error in a change of 0.63 eV, where 0.5 was allowed and predicting no change gives 1.03", "least_change_taken_as_resolved": "0.65 eV"}}, "failed": {"barrier for electrons": "an error in a change of 1.63 eV, against a bar of 0.50 and 1.60 for predicting no change"}}, "known_limit": "Against 12 measured cases on GaN and SiC, ten of this method's conduction edges were within about 0.8 eV, as often high as low. MgO's was about 3 eV too low, and that of an oxide of Al and Ti 1.5 eV too high. So a change in the barrier for electrons between insulators was no better than predicting none.", "caveats": ["By our own rule, a cell is partly crystallised if its cations' strongest Bragg peak is over half a perfect crystal's. Glassy ones have 0.15 to 0.4 of it, and some lie between.", "The hybrid's gaps of these glasses can miss those of real films by about 2 eV either way. Silica's is 9.9 eV against a measured 8.9 (Afanas'ev and Stesmans, 2000), and MgO's barriers on GaN are 2.3 eV for holes and 0.1 for electrons, against a measured 1.2 and 2.8 (Supardan and colleagues, 2019)."], "quench_ps": 13.8, "partly_crystallised": false, "strongest_bragg_peak_of_the_cations": 0.424, "barriers_ev": {"electrons": 1.104, "holes": 0.051}, "r2scan_gap_at_one_k_point_ev": 1.585, "largest_force_left_ev_angstrom": 0.087, "structure_from_learned_potential": {"lattice_angstrom": [[9.567, 5.524, 0.0], [-9.567, 5.524, 0.0], [0.0, 0.0, 45.698]], "sites_fractional": [["Ga", 0.006, 0.5002, 0.6144], ["Ga", 0.1702, 0.8404, 0.6126], ["Ga", 0.9927, 0.996, 0.6157], ["Ga", 0.1667, 0.3294, 0.6045], ["Ga", 0.3334, 0.6659, 0.6153], ["Ga", 0.3411, 0.1729, 0.613], ["Ga", 0.5091, 0.501, 0.6185], ["Ga", 0.6683, 0.8333, 0.6137], ["Ga", 0.502, 0.9978, 0.6134], ["Ga", 0.6707, 0.3303, 0.6162], ["Ga", 0.8438, 0.6601, 0.6136], ["Ga", 0.8292, 0.1631, 0.6131], ["N", 0.1689, 0.6699, 0.6], ["N", 0.3384, 0.0046, 0.5996], ["N", 0.1647, 0.1602, 0.5999], ["N", 0.3378, 0.4975, 0.6011], ["N", 0.4999, 0.8289, 0.5996], ["N", 0.5074, 0.3388, 0.6003], ["N", 0.673, 0.6652, 0.6017], ["N", 0.833, 0.9989, 0.5994], ["N", 0.6656, 0.1647, 0.5991], ["N", 0.8376, 0.4933, 0.5995], ["N", 0.0005, 0.8351, 0.6], ["N", 0.0001, 0.3313, 0.5995], ["Ga", 0.1669, 0.667, 0.5573], ["Ga", 0.3346, 0.0006, 0.5569], ["Ga", 0.1662, 0.1629, 0.5562], ["Ga", 0.3373, 0.5026, 0.5568], ["Ga", 0.5003, 0.8332, 0.5572], ["Ga", 0.5022, 0.3352, 0.5578], ["Ga", 0.6675, 0.6661, 0.5581], ["Ga", 0.8332, 0.9995, 0.557], ["Ga", 0.6659, 0.1668, 0.557], ["Ga", 0.8332, 0.4986, 0.5572], ["Ga", 0.9995, 0.8333, 0.5572], ["Ga", 0.9975, 0.3333, 0.556], ["N", 0.0, 0.5, 0.5431], ["N", 0.1667, 0.8333, 0.5431], ["N", 0.0, 0.0, 0.5431], ["N", 0.1667, 0.3333, 0.5431], ["N", 0.3333, 0.6667, 0.5431], ["N", 0.3333, 0.1667, 0.5431], ["N", 0.5, 0.5, 0.5431], ["N", 0.6667, 0.8333, 0.5431], ["N", 0.5, 0.0, 0.5431], ["N", 0.6667, 0.3333, 0.5431], ["N", 0.8333, 0.6667, 0.5431], ["N", 0.8333, 0.1667, 0.5431], ["Ga", 0.0, 0.5, 0.5003], ["Ga", 0.1667, 0.8333, 0.5003], ["Ga", 0.0, 0.0, 0.5003], ["Ga", 0.1667, 0.3333, 0.5003], ["Ga", 0.3333, 0.6667, 0.5003], ["Ga", 0.3333, 0.1667, 0.5003], ["Ga", 0.5, 0.5, 0.5003], ["Ga", 0.6667, 0.8333, 0.5003], ["Ga", 0.5, 0.0, 0.5003], ["Ga", 0.6667, 0.3333, 0.5003], ["Ga", 0.8333, 0.6667, 0.5003], ["Ga", 0.8333, 0.1667, 0.5003], ["N", 0.1667, 0.6667, 0.4863], ["N", 0.3333, 1.0, 0.4863], ["N", 0.1667, 0.1667, 0.4863], ["N", 0.3333, 0.5, 0.4863], ["N", 0.5, 0.8333, 0.4863], ["N", 0.5, 0.3333, 0.4863], ["N", 0.6667, 0.6667, 0.4863], ["N", 0.8333, 1.0, 0.4863], ["N", 0.6667, 0.1667, 0.4863], ["N", 0.8333, 0.5, 0.4863], ["N", 0.0, 0.8333, 0.4863], ["N", 1.0, 0.3333, 0.4863], ["Ga", 0.1667, 0.6667, 0.4435], ["Ga", 0.3333, 1.0, 0.4435], ["Ga", 0.1667, 0.1667, 0.4435], ["Ga", 0.3333, 0.5, 0.4435], ["Ga", 0.5, 0.8333, 0.4435], ["Ga", 0.5, 0.3333, 0.4435], ["Ga", 0.6667, 0.6667, 0.4435], ["Ga", 0.8333, 1.0, 0.4435], ["Ga", 0.6667, 0.1667, 0.4435], ["Ga", 0.8333, 0.5, 0.4435], ["Ga", 0.0, 0.8333, 0.4435], ["Ga", 1.0, 0.3333, 0.4435], ["N", 0.0, 0.5, 0.4295], ["N", 0.1667, 0.8333, 0.4295], ["N", 0.0, 0.0, 0.4295], ["N", 0.1667, 0.3333, 0.4295], ["N", 0.3333, 0.6667, 0.4295], ["N", 0.3333, 0.1667, 0.4295], ["N", 0.5, 0.5, 0.4295], ["N", 0.6667, 0.8333, 0.4295], ["N", 0.5, 0.0, 0.4295], ["N", 0.6667, 0.3333, 0.4295], ["N", 0.8333, 0.6667, 0.4295], ["N", 0.8333, 0.1667, 0.4295], ["Ga", 0.0, 0.5, 0.3866], ["Ga", 0.1667, 0.8333, 0.3866], ["Ga", 0.0, 0.0, 0.3866], ["Ga", 0.1667, 0.3333, 0.3866], ["Ga", 0.3333, 0.6667, 0.3866], ["Ga", 0.3333, 0.1667, 0.3866], ["Ga", 0.5, 0.5, 0.3866], ["Ga", 0.6667, 0.8333, 0.3866], ["Ga", 0.5, 0.0, 0.3866], ["Ga", 0.6667, 0.3333, 0.3866], ["Ga", 0.8333, 0.6667, 0.3866], ["Ga", 0.8333, 0.1667, 0.3866], ["N", 0.1667, 0.6667, 0.3726], ["N", 0.3333, 1.0, 0.3726], ["N", 0.1667, 0.1667, 0.3726], ["N", 0.3333, 0.5, 0.3726], ["N", 0.5, 0.8333, 0.3726], ["N", 0.5, 0.3333, 0.3726], ["N", 0.6667, 0.6667, 0.3726], ["N", 0.8333, 1.0, 0.3726], ["N", 0.6667, 0.1667, 0.3726], ["N", 0.8333, 0.5, 0.3726], ["N", 0.0, 0.8333, 0.3726], ["N", 1.0, 0.3333, 0.3726], ["H", 0.3333, 1.0, 0.3503], ["H", 0.1667, 0.1667, 0.3503], ["H", 0.3333, 0.5, 0.3503], ["H", 0.5, 0.8333, 0.3503], ["H", 0.6667, 0.6667, 0.3503], ["H", 0.6667, 0.1667, 0.3503], ["H", 0.8333, 0.5, 0.3503], ["H", 0.0, 0.8333, 0.3503], ["H", 1.0, 0.3333, 0.3503], ["Ga", 0.9953, 0.4965, 0.9963], ["Ga", 0.1692, 0.84, 0.9982], ["Ga", 0.9991, 0.0027, 0.0085], ["Ga", 0.1582, 0.3351, 0.0019], ["Ga", 0.3328, 0.667, 0.0073], ["Ga", 0.3359, 0.1739, 0.997], ["Ga", 0.498, 0.5018, 0.0018], ["Ga", 0.6671, 0.8294, 0.9978], ["Ga", 0.5013, 0.0064, 0.9982], ["Ga", 0.6667, 0.3415, 0.9987], ["Ga", 0.835, 0.6691, 0.0012], ["Ga", 0.8301, 0.1697, 0.0002], ["N", 0.164, 0.6683, 0.0121], ["N", 0.3341, 0.004, 0.0128], ["N", 0.1666, 0.1707, 0.0146], ["N", 0.3282, 0.4989, 0.016], ["N", 0.5019, 0.8363, 0.0127], ["N", 0.4979, 0.3356, 0.0147], ["N", 0.6677, 0.6688, 0.0148], ["N", 0.8293, 0.9997, 0.014], ["N", 0.664, 0.1704, 0.0135], ["N", 0.8368, 0.5038, 0.014], ["N", 0.0044, 0.8374, 0.0148], ["N", 0.9929, 0.3352, 0.015], ["Ga", 0.1636, 0.6661, 0.0567], ["Ga", 0.3338, 0.0011, 0.0558], ["Ga", 0.1694, 0.1689, 0.0577], ["Ga", 0.3332, 0.4987, 0.0584], ["Ga", 0.5023, 0.836, 0.0569], ["Ga", 0.5002, 0.333, 0.0567], ["Ga", 0.667, 0.6671, 0.057], ["Ga", 0.8309, 0.0001, 0.0575], ["Ga", 0.666, 0.1679, 0.0562], ["Ga", 0.8335, 0.4993, 0.0563], ["Ga", 0.0007, 0.8319, 0.0579], ["Ga", 0.9985, 0.334, 0.057], ["N", 0.0, 0.5, 0.0708], ["N", 0.1667, 0.8333, 0.0708], ["N", 0.0, 0.0, 0.0708], ["N", 0.1667, 0.3333, 0.0708], ["N", 0.3333, 0.6667, 0.0708], ["N", 0.3333, 0.1667, 0.0708], ["N", 0.5, 0.5, 0.0708], ["N", 0.6667, 0.8333, 0.0708], ["N", 0.5, 0.0, 0.0708], ["N", 0.6667, 0.3333, 0.0708], ["N", 0.8333, 0.6667, 0.0708], ["N", 0.8333, 0.1667, 0.0708], ["Ga", 0.0, 0.5, 0.1137], ["Ga", 0.1667, 0.8333, 0.1137], ["Ga", 0.0, 0.0, 0.1137], ["Ga", 0.1667, 0.3333, 0.1137], ["Ga", 0.3333, 0.6667, 0.1137], ["Ga", 0.3333, 0.1667, 0.1137], ["Ga", 0.5, 0.5, 0.1137], ["Ga", 0.6667, 0.8333, 0.1137], ["Ga", 0.5, 0.0, 0.1137], ["Ga", 0.6667, 0.3333, 0.1137], ["Ga", 0.8333, 0.6667, 0.1137], ["Ga", 0.8333, 0.1667, 0.1137], ["N", 0.1667, 0.6667, 0.1277], ["N", 0.3333, 1.0, 0.1277], ["N", 0.1667, 0.1667, 0.1277], ["N", 0.3333, 0.5, 0.1277], ["N", 0.5, 0.8333, 0.1277], ["N", 0.5, 0.3333, 0.1277], ["N", 0.6667, 0.6667, 0.1277], ["N", 0.8333, 1.0, 0.1277], ["N", 0.6667, 0.1667, 0.1277], ["N", 0.8333, 0.5, 0.1277], ["N", 0.0, 0.8333, 0.1277], ["N", 1.0, 0.3333, 0.1277], ["Ga", 0.1667, 0.6667, 0.1705], ["Ga", 0.3333, 1.0, 0.1705], ["Ga", 0.1667, 0.1667, 0.1705], ["Ga", 0.3333, 0.5, 0.1705], ["Ga", 0.5, 0.8333, 0.1705], ["Ga", 0.5, 0.3333, 0.1705], ["Ga", 0.6667, 0.6667, 0.1705], ["Ga", 0.8333, 1.0, 0.1705], ["Ga", 0.6667, 0.1667, 0.1705], ["Ga", 0.8333, 0.5, 0.1705], ["Ga", 0.0, 0.8333, 0.1705], ["Ga", 1.0, 0.3333, 0.1705], ["N", 0.0, 0.5, 0.1845], ["N", 0.1667, 0.8333, 0.1845], ["N", 0.0, 0.0, 0.1845], ["N", 0.1667, 0.3333, 0.1845], ["N", 0.3333, 0.6667, 0.1845], ["N", 0.3333, 0.1667, 0.1845], ["N", 0.5, 0.5, 0.1845], ["N", 0.6667, 0.8333, 0.1845], ["N", 0.5, 0.0, 0.1845], ["N", 0.6667, 0.3333, 0.1845], ["N", 0.8333, 0.6667, 0.1845], ["N", 0.8333, 0.1667, 0.1845], ["Ga", 0.0, 0.5, 0.2273], ["Ga", 0.1667, 0.8333, 0.2273], ["Ga", 0.0, 0.0, 0.2273], ["Ga", 0.1667, 0.3333, 0.2273], ["Ga", 0.3333, 0.6667, 0.2273], ["Ga", 0.3333, 0.1667, 0.2273], ["Ga", 0.5, 0.5, 0.2273], ["Ga", 0.6667, 0.8333, 0.2273], ["Ga", 0.5, 0.0, 0.2273], ["Ga", 0.6667, 0.3333, 0.2273], ["Ga", 0.8333, 0.6667, 0.2273], ["Ga", 0.8333, 0.1667, 0.2273], ["N", 0.1667, 0.6667, 0.2413], ["N", 0.3333, 1.0, 0.2413], ["N", 0.1667, 0.1667, 0.2413], ["N", 0.3333, 0.5, 0.2413], ["N", 0.5, 0.8333, 0.2413], ["N", 0.5, 0.3333, 0.2413], ["N", 0.6667, 0.6667, 0.2413], ["N", 0.8333, 1.0, 0.2413], ["N", 0.6667, 0.1667, 0.2413], ["N", 0.8333, 0.5, 0.2413], ["N", 0.0, 0.8333, 0.2413], ["N", 1.0, 0.3333, 0.2413], ["H", 0.3333, 1.0, 0.2637], ["H", 0.1667, 0.1667, 0.2637], ["H", 0.3333, 0.5, 0.2637], ["H", 0.5, 0.8333, 0.2637], ["H", 0.6667, 0.6667, 0.2637], ["H", 0.6667, 0.1667, 0.2637], ["H", 0.8333, 0.5, 0.2637], ["H", 0.0, 0.8333, 0.2637], ["H", 1.0, 0.3333, 0.2637], ["O", 0.9584, 0.6598, 0.8524], ["O", 0.8621, 0.1624, 0.8011], ["Lu", 0.825, 0.7458, 0.8718], ["Lu", 0.8591, 0.461, 0.6815], ["O", 0.5484, 0.8843, 0.7957], ["N", 0.6744, 0.3201, 0.657], ["Lu", 0.5788, 0.3863, 0.8182], ["Y", 0.9533, 0.0175, 0.8119], ["Lu", 0.9827, 0.6598, 0.9332], ["Lu", 0.4979, 0.8182, 0.6774], ["Lu", 0.6107, 0.863, 0.8662], ["O", 0.482, 0.1412, 0.7042], ["Lu", 0.8126, 0.5752, 0.7452], ["O", 0.3128, 0.8861, 0.8372], ["O", 0.002, 0.8532, 0.9028], ["N", 0.3254, 0.1863, 0.9569], ["O", 0.664, 0.3702, 0.96], ["O", 0.1244, 0.1818, 0.9127], ["O", 0.9926, 0.4956, 0.9559], ["Y", 0.341, 0.7261, 0.8105], ["O", 0.1378, 0.5301, 0.8255], ["Lu", 0.1979, 0.1924, 0.8688], ["O", 0.3986, 0.5532, 0.7936], ["O", 0.0629, 0.2265, 0.8434], ["Lu", 0.1817, 0.8434, 0.7429], ["Lu", 0.6538, 0.1395, 0.6819], ["Lu", 0.883, 0.2507, 0.7539], ["O", 0.2629, 0.4491, 0.8943], ["O", 0.1254, 0.007, 0.8421], ["O", 0.9346, 0.473, 0.7646], ["O", 0.7775, 0.3711, 0.8283], ["N", 0.5173, 0.5128, 0.6613], ["O", 0.4815, 0.5336, 0.9635], ["Lu", 0.7825, 0.8849, 0.7358], ["Lu", 0.4824, 0.0747, 0.8664], ["Lu", 0.2591, 0.0098, 0.8042], ["O", 0.3672, 0.3446, 0.8409], ["O", 0.1754, 0.8664, 0.6528], ["O", 0.6568, 0.1403, 0.7577], ["Lu", 0.7241, 0.6884, 0.6721], ["Y", 0.8687, 0.2168, 0.857], ["Lu", 0.1751, 0.7041, 0.6748], ["N", 0.3125, 0.034, 0.9004], ["O", 0.799, 0.5838, 0.9072], ["O", 0.3678, 0.0082, 0.764], ["O", 0.5769, 0.751, 0.7508], ["O", 0.0294, 0.5022, 0.6546], ["N", 0.3215, 0.6506, 0.6559], ["Y", 0.5188, 0.2298, 0.7458], ["Y", 0.6496, 0.7292, 0.799], ["O", 0.6734, 0.8315, 0.6545], ["O", 0.339, 0.202, 0.6527], ["Lu", 0.1619, 0.189, 0.74], ["O", 0.7918, 0.7205, 0.7158], ["O", 0.8259, 0.1615, 0.9602], ["O", 0.1782, 0.1531, 0.7879], ["O", 0.8224, 0.1614, 0.6526], ["Y", 0.2044, 0.3618, 0.8065], ["Y", 0.9801, 0.2999, 0.9292], ["O", 0.4825, 0.1602, 0.8191], ["Lu", 0.4906, 0.897, 0.7466], ["O", 0.4177, 0.681, 0.8536], ["O", 0.6902, 0.4215, 0.7157], ["N", 0.6411, 0.5091, 0.7776], ["Y", 0.9721, 0.5717, 0.8088], ["Y", 0.1454, 0.85, 0.8691], ["Lu", 0.1515, 0.544, 0.7394], ["O", 0.1532, 0.2411, 0.6919], ["O", 0.0895, 0.7954, 0.787], ["O", 0.8295, 0.1127, 0.8996], ["Lu", 0.643, 0.101, 0.8037], ["Y", 0.3009, 0.4563, 0.6744], ["Y", 0.1756, 0.0356, 0.6771], ["O", 0.5087, 0.0049, 0.9575], ["O", 0.6773, 0.8294, 0.9577], ["O", 0.3338, 0.8189, 0.7096], ["Lu", 0.1808, 0.5579, 0.8736], ["O", 0.1383, 0.9926, 0.7238], ["O", 0.5071, 0.9813, 0.6536], ["O", 0.123, 0.3573, 0.7611], ["O", 0.4994, 0.4187, 0.9111], ["O", 0.6635, 0.5409, 0.8511], ["O", 0.1644, 0.8455, 0.9572], ["O", 0.6509, 0.0587, 0.8486], ["O", 0.3874, 0.3201, 0.7327], ["Lu", 0.6818, 0.9944, 0.9334], ["O", 0.8723, 0.291, 0.7062], ["O", 0.935, 0.1012, 0.7332], ["O", 0.8638, 0.6403, 0.6539], ["O", 0.1397, 0.351, 0.963], ["O", 0.1787, 0.7096, 0.9021], ["Lu", 0.9381, 0.1433, 0.6857], ["O", 0.6519, 0.9601, 0.71], ["Y", 0.4731, 0.5232, 0.8727], ["Lu", 0.4587, 0.5273, 0.7498], ["Lu", 0.6649, 0.6297, 0.9369], ["O", 0.9854, 0.0042, 0.6566], ["O", 0.3218, 0.5434, 0.7169], ["Lu", 0.5192, 0.2491, 0.9294], ["Y", 0.3098, 0.37, 0.9371], ["O", 0.9637, 0.4094, 0.8856], ["O", 0.8435, 0.8638, 0.7776], ["O", 0.8539, 0.6978, 0.962], ["O", 0.5138, 0.9291, 0.8995], ["O", 0.277, 0.7166, 0.7645], ["O", 0.6269, 0.2551, 0.8885], ["Lu", 0.3411, 0.8838, 0.9266], ["Lu", 0.1512, 0.0221, 0.9311], ["N", 0.773, 0.8582, 0.8391], ["Lu", 0.5136, 0.3259, 0.6806], ["Lu", 0.7888, 0.451, 0.8736], ["O", 0.0387, 0.6361, 0.7147], ["O", 0.6452, 0.7277, 0.8964]]}, "structure_after_r2scan": {"lattice_angstrom": [[9.567, 5.524, 0.0], [-9.567, 5.524, 0.0], [0.0, 0.0, 45.698]], "sites_fractional": [["Ga", 0.0052, 0.5, 0.6143], ["Ga", 0.1701, 0.84, 0.6127], ["Ga", 0.993, 0.9951, 0.6156], ["Ga", 0.1669, 0.3291, 0.6048], ["Ga", 0.3328, 0.6649, 0.6153], ["Ga", 0.3405, 0.1726, 0.6131], ["Ga", 0.5089, 0.5014, 0.6184], ["Ga", 0.6689, 0.8331, 0.6137], ["Ga", 0.5023, 0.997, 0.6137], ["Ga", 0.6708, 0.3294, 0.6163], ["Ga", 0.8431, 0.6597, 0.6136], ["Ga", 0.8293, 0.1625, 0.6134], ["N", 0.1686, 0.6698, 0.5998], ["N", 0.3388, 0.0046, 0.5997], ["N", 0.1644, 0.1598, 0.5997], ["N", 0.3377, 0.4971, 0.6008], ["N", 0.5003, 0.8285, 0.5996], ["N", 0.5072, 0.3382, 0.6004], ["N", 0.6733, 0.6653, 0.6013], ["N", 0.8336, 0.9988, 0.5994], ["N", 0.6657, 0.1637, 0.5991], ["N", 0.8373, 0.4934, 0.5994], ["N", 0.0005, 0.8344, 0.5998], ["N", 0.0001, 0.3311, 0.5995], ["Ga", 0.1669, 0.6672, 0.5575], ["Ga", 0.3348, 0.0007, 0.5572], ["Ga", 0.1661, 0.1629, 0.5564], ["Ga", 0.3372, 0.5025, 0.5571], ["Ga", 0.5004, 0.8333, 0.5574], ["Ga", 0.5024, 0.3353, 0.5581], ["Ga", 0.6675, 0.6661, 0.5583], ["Ga", 0.8332, 0.9996, 0.5572], ["Ga", 0.6658, 0.1668, 0.5573], ["Ga", 0.8331, 0.4985, 0.5574], ["Ga", 0.9995, 0.8333, 0.5574], ["Ga", 0.9975, 0.3333, 0.5564], ["N", 0.0, 0.5, 0.5431], ["N", 0.1667, 0.8333, 0.5431], ["N", 0.0, 0.0, 0.5431], ["N", 0.1667, 0.3333, 0.5431], ["N", 0.3333, 0.6667, 0.5431], ["N", 0.3333, 0.1667, 0.5431], ["N", 0.5, 0.5, 0.5431], ["N", 0.6667, 0.8333, 0.5431], ["N", 0.5, 0.0, 0.5431], ["N", 0.6667, 0.3333, 0.5431], ["N", 0.8333, 0.6667, 0.5431], ["N", 0.8333, 0.1667, 0.5431], ["Ga", 0.0, 0.5, 0.5003], ["Ga", 0.1667, 0.8333, 0.5003], ["Ga", 0.0, 0.0, 0.5003], ["Ga", 0.1667, 0.3333, 0.5003], ["Ga", 0.3333, 0.6667, 0.5003], ["Ga", 0.3333, 0.1667, 0.5003], ["Ga", 0.5, 0.5, 0.5003], ["Ga", 0.6667, 0.8333, 0.5003], ["Ga", 0.5, 0.0, 0.5003], ["Ga", 0.6667, 0.3333, 0.5003], ["Ga", 0.8333, 0.6667, 0.5003], ["Ga", 0.8333, 0.1667, 0.5003], ["N", 0.1667, 0.6667, 0.4863], ["N", 0.3333, 1.0, 0.4863], ["N", 0.1667, 0.1667, 0.4863], ["N", 0.3333, 0.5, 0.4863], ["N", 0.5, 0.8333, 0.4863], ["N", 0.5, 0.3333, 0.4863], ["N", 0.6667, 0.6667, 0.4863], ["N", 0.8333, 1.0, 0.4863], ["N", 0.6667, 0.1667, 0.4863], ["N", 0.8333, 0.5, 0.4863], ["N", 0.0, 0.8333, 0.4863], ["N", 1.0, 0.3333, 0.4863], ["Ga", 0.1667, 0.6667, 0.4435], ["Ga", 0.3333, 1.0, 0.4435], ["Ga", 0.1667, 0.1667, 0.4435], ["Ga", 0.3333, 0.5, 0.4435], ["Ga", 0.5, 0.8333, 0.4435], ["Ga", 0.5, 0.3333, 0.4435], ["Ga", 0.6667, 0.6667, 0.4435], ["Ga", 0.8333, 1.0, 0.4435], ["Ga", 0.6667, 0.1667, 0.4435], ["Ga", 0.8333, 0.5, 0.4435], ["Ga", 0.0, 0.8333, 0.4435], ["Ga", 1.0, 0.3333, 0.4435], ["N", 0.0, 0.5, 0.4295], ["N", 0.1667, 0.8333, 0.4295], ["N", 0.0, 0.0, 0.4295], ["N", 0.1667, 0.3333, 0.4295], ["N", 0.3333, 0.6667, 0.4295], ["N", 0.3333, 0.1667, 0.4295], ["N", 0.5, 0.5, 0.4295], ["N", 0.6667, 0.8333, 0.4295], ["N", 0.5, 0.0, 0.4295], ["N", 0.6667, 0.3333, 0.4295], ["N", 0.8333, 0.6667, 0.4295], ["N", 0.8333, 0.1667, 0.4295], ["Ga", 0.0, 0.5, 0.3866], ["Ga", 0.1667, 0.8333, 0.3866], ["Ga", 0.0, 0.0, 0.3866], ["Ga", 0.1667, 0.3333, 0.3866], ["Ga", 0.3333, 0.6667, 0.3866], ["Ga", 0.3333, 0.1667, 0.3866], ["Ga", 0.5, 0.5, 0.3866], ["Ga", 0.6667, 0.8333, 0.3866], ["Ga", 0.5, 0.0, 0.3866], ["Ga", 0.6667, 0.3333, 0.3866], ["Ga", 0.8333, 0.6667, 0.3866], ["Ga", 0.8333, 0.1667, 0.3866], ["N", 0.1667, 0.6667, 0.3726], ["N", 0.3333, 1.0, 0.3726], ["N", 0.1667, 0.1667, 0.3726], ["N", 0.3333, 0.5, 0.3726], ["N", 0.5, 0.8333, 0.3726], ["N", 0.5, 0.3333, 0.3726], ["N", 0.6667, 0.6667, 0.3726], ["N", 0.8333, 1.0, 0.3726], ["N", 0.6667, 0.1667, 0.3726], ["N", 0.8333, 0.5, 0.3726], ["N", 0.0, 0.8333, 0.3726], ["N", 1.0, 0.3333, 0.3726], ["H", 0.3333, 1.0, 0.3503], ["H", 0.1667, 0.1667, 0.3503], ["H", 0.3333, 0.5, 0.3503], ["H", 0.5, 0.8333, 0.3503], ["H", 0.6667, 0.6667, 0.3503], ["H", 0.6667, 0.1667, 0.3503], ["H", 0.8333, 0.5, 0.3503], ["H", 0.0, 0.8333, 0.3503], ["H", 1.0, 0.3333, 0.3503], ["Ga", 0.994, 0.4952, 0.9961], ["Ga", 0.1683, 0.839, 0.9982], ["Ga", 0.9983, 0.0019, 0.0082], ["Ga", 0.1568, 0.3342, 0.0016], ["Ga", 0.3323, 0.6656, 0.0069], ["Ga", 0.3349, 0.173, 0.9966], ["Ga", 0.4964, 0.5007, 0.0017], ["Ga", 0.6668, 0.8289, 0.9978], ["Ga", 0.4999, 0.0049, 0.9982], ["Ga", 0.6652, 0.3395, 0.9984], ["Ga", 0.8337, 0.6676, 0.001], ["Ga", 0.8292, 0.1687, 0.9999], ["N", 0.1635, 0.6673, 0.0121], ["N", 0.3333, 0.0031, 0.0129], ["N", 0.1655, 0.1702, 0.0145], ["N", 0.327, 0.4977, 0.016], ["N", 0.5013, 0.8353, 0.0129], ["N", 0.4975, 0.3352, 0.0146], ["N", 0.6667, 0.6678, 0.0148], ["N", 0.8288, 0.9993, 0.014], ["N", 0.6633, 0.1692, 0.0135], ["N", 0.8356, 0.5023, 0.0139], ["N", 0.003, 0.8363, 0.0147], ["N", 0.9918, 0.3342, 0.0149], ["Ga", 0.1635, 0.666, 0.0564], ["Ga", 0.3338, 0.0012, 0.0556], ["Ga", 0.1694, 0.169, 0.0573], ["Ga", 0.333, 0.4985, 0.0582], ["Ga", 0.5021, 0.8358, 0.0567], ["Ga", 0.5001, 0.3331, 0.0564], ["Ga", 0.6669, 0.6668, 0.0568], ["Ga", 0.8308, 0.0002, 0.0573], ["Ga", 0.6659, 0.1679, 0.056], ["Ga", 0.8333, 0.4991, 0.0561], ["Ga", 0.0005, 0.8319, 0.0576], ["Ga", 0.9983, 0.334, 0.0568], ["N", 0.0, 0.5, 0.0708], ["N", 0.1667, 0.8333, 0.0708], ["N", 0.0, 0.0, 0.0708], ["N", 0.1667, 0.3333, 0.0708], ["N", 0.3333, 0.6667, 0.0708], ["N", 0.3333, 0.1667, 0.0708], ["N", 0.5, 0.5, 0.0708], ["N", 0.6667, 0.8333, 0.0708], ["N", 0.5, 0.0, 0.0708], ["N", 0.6667, 0.3333, 0.0708], ["N", 0.8333, 0.6667, 0.0708], ["N", 0.8333, 0.1667, 0.0708], ["Ga", 0.0, 0.5, 0.1137], ["Ga", 0.1667, 0.8333, 0.1137], ["Ga", 0.0, 0.0, 0.1137], ["Ga", 0.1667, 0.3333, 0.1137], ["Ga", 0.3333, 0.6667, 0.1137], ["Ga", 0.3333, 0.1667, 0.1137], ["Ga", 0.5, 0.5, 0.1137], ["Ga", 0.6667, 0.8333, 0.1137], ["Ga", 0.5, 0.0, 0.1137], ["Ga", 0.6667, 0.3333, 0.1137], ["Ga", 0.8333, 0.6667, 0.1137], ["Ga", 0.8333, 0.1667, 0.1137], ["N", 0.1667, 0.6667, 0.1277], ["N", 0.3333, 1.0, 0.1277], ["N", 0.1667, 0.1667, 0.1277], ["N", 0.3333, 0.5, 0.1277], ["N", 0.5, 0.8333, 0.1277], ["N", 0.5, 0.3333, 0.1277], ["N", 0.6667, 0.6667, 0.1277], ["N", 0.8333, 1.0, 0.1277], ["N", 0.6667, 0.1667, 0.1277], ["N", 0.8333, 0.5, 0.1277], ["N", 0.0, 0.8333, 0.1277], ["N", 1.0, 0.3333, 0.1277], ["Ga", 0.1667, 0.6667, 0.1705], ["Ga", 0.3333, 1.0, 0.1705], ["Ga", 0.1667, 0.1667, 0.1705], ["Ga", 0.3333, 0.5, 0.1705], ["Ga", 0.5, 0.8333, 0.1705], ["Ga", 0.5, 0.3333, 0.1705], ["Ga", 0.6667, 0.6667, 0.1705], ["Ga", 0.8333, 1.0, 0.1705], ["Ga", 0.6667, 0.1667, 0.1705], ["Ga", 0.8333, 0.5, 0.1705], ["Ga", 0.0, 0.8333, 0.1705], ["Ga", 1.0, 0.3333, 0.1705], ["N", 0.0, 0.5, 0.1845], ["N", 0.1667, 0.8333, 0.1845], ["N", 0.0, 0.0, 0.1845], ["N", 0.1667, 0.3333, 0.1845], ["N", 0.3333, 0.6667, 0.1845], ["N", 0.3333, 0.1667, 0.1845], ["N", 0.5, 0.5, 0.1845], ["N", 0.6667, 0.8333, 0.1845], ["N", 0.5, 0.0, 0.1845], ["N", 0.6667, 0.3333, 0.1845], ["N", 0.8333, 0.6667, 0.1845], ["N", 0.8333, 0.1667, 0.1845], ["Ga", 0.0, 0.5, 0.2273], ["Ga", 0.1667, 0.8333, 0.2273], ["Ga", 0.0, 0.0, 0.2273], ["Ga", 0.1667, 0.3333, 0.2273], ["Ga", 0.3333, 0.6667, 0.2273], ["Ga", 0.3333, 0.1667, 0.2273], ["Ga", 0.5, 0.5, 0.2273], ["Ga", 0.6667, 0.8333, 0.2273], ["Ga", 0.5, 0.0, 0.2273], ["Ga", 0.6667, 0.3333, 0.2273], ["Ga", 0.8333, 0.6667, 0.2273], ["Ga", 0.8333, 0.1667, 0.2273], ["N", 0.1667, 0.6667, 0.2413], ["N", 0.3333, 1.0, 0.2413], ["N", 0.1667, 0.1667, 0.2413], ["N", 0.3333, 0.5, 0.2413], ["N", 0.5, 0.8333, 0.2413], ["N", 0.5, 0.3333, 0.2413], ["N", 0.6667, 0.6667, 0.2413], ["N", 0.8333, 1.0, 0.2413], ["N", 0.6667, 0.1667, 0.2413], ["N", 0.8333, 0.5, 0.2413], ["N", 0.0, 0.8333, 0.2413], ["N", 1.0, 0.3333, 0.2413], ["H", 0.3333, 1.0, 0.2637], ["H", 0.1667, 0.1667, 0.2637], ["H", 0.3333, 0.5, 0.2637], ["H", 0.5, 0.8333, 0.2637], ["H", 0.6667, 0.6667, 0.2637], ["H", 0.6667, 0.1667, 0.2637], ["H", 0.8333, 0.5, 0.2637], ["H", 0.0, 0.8333, 0.2637], ["H", 1.0, 0.3333, 0.2637], ["O", 0.9542, 0.6557, 0.8522], ["O", 0.8576, 0.1584, 0.8009], ["Lu", 0.8202, 0.7439, 0.8718], ["Lu", 0.8588, 0.4592, 0.6821], ["O", 0.5427, 0.8792, 0.7959], ["N", 0.6737, 0.3189, 0.6569], ["Lu", 0.5747, 0.3821, 0.8183], ["Y", 0.9484, 0.0137, 0.8121], ["Lu", 0.9804, 0.6574, 0.9328], ["Lu", 0.497, 0.8141, 0.6775], ["Lu", 0.6034, 0.8586, 0.866], ["O", 0.4757, 0.1386, 0.7038], ["Lu", 0.8056, 0.5677, 0.7457], ["O", 0.3081, 0.8825, 0.8373], ["O", 0.9985, 0.8487, 0.9028], ["N", 0.3215, 0.1838, 0.9567], ["O", 0.6601, 0.3633, 0.9598], ["O", 0.1202, 0.1792, 0.9128], ["O", 0.9898, 0.4931, 0.9559], ["Y", 0.3338, 0.7226, 0.8102], ["O", 0.1324, 0.5254, 0.8255], ["Lu", 0.1949, 0.1869, 0.8689], ["O", 0.392, 0.55, 0.7944], ["O", 0.0576, 0.2202, 0.8437], ["Lu", 0.177, 0.8392, 0.743], ["Lu", 0.6508, 0.1371, 0.6826], ["Lu", 0.8788, 0.2466, 0.754], ["O", 0.2589, 0.4469, 0.8944], ["O", 0.12, 0.002, 0.842], ["O", 0.9302, 0.4685, 0.7644], ["O", 0.7723, 0.3678, 0.828], ["N", 0.5163, 0.513, 0.6609], ["O", 0.477, 0.532, 0.9635], ["Lu", 0.7795, 0.8784, 0.7365], ["Lu", 0.4778, 0.0731, 0.8659], ["Lu", 0.2548, 0.0057, 0.8042], ["O", 0.3625, 0.341, 0.8413], ["O", 0.1759, 0.8665, 0.6527], ["O", 0.652, 0.1361, 0.7572], ["Lu", 0.7231, 0.687, 0.6728], ["Y", 0.8642, 0.2124, 0.857], ["Lu", 0.1748, 0.7041, 0.6751], ["N", 0.308, 0.0339, 0.8999], ["O", 0.7946, 0.5802, 0.9072], ["O", 0.3636, 0.0037, 0.7639], ["O", 0.5726, 0.7446, 0.7509], ["O", 0.0272, 0.503, 0.6542], ["N", 0.3199, 0.6478, 0.6557], ["Y", 0.5119, 0.2252, 0.7457], ["Y", 0.6427, 0.7256, 0.7999], ["O", 0.6742, 0.8299, 0.6542], ["O", 0.3353, 0.2037, 0.6525], ["Lu", 0.1579, 0.1854, 0.7404], ["O", 0.7922, 0.7168, 0.7163], ["O", 0.8243, 0.1573, 0.9601], ["O", 0.1744, 0.1486, 0.788], ["O", 0.8205, 0.1583, 0.6526], ["Y", 0.199, 0.3573, 0.8071], ["Y", 0.9772, 0.2965, 0.9287], ["O", 0.4768, 0.1562, 0.8187], ["Lu", 0.4883, 0.8929, 0.7466], ["O", 0.411, 0.6761, 0.8535], ["O", 0.6872, 0.4169, 0.7156], ["N", 0.6299, 0.4973, 0.7769], ["Y", 0.9668, 0.5659, 0.8088], ["Y", 0.1402, 0.8454, 0.8688], ["Lu", 0.1479, 0.5402, 0.7394], ["O", 0.148, 0.2374, 0.6919], ["O", 0.0883, 0.7904, 0.7873], ["O", 0.8249, 0.1112, 0.9], ["Lu", 0.6382, 0.0972, 0.8035], ["Y", 0.2991, 0.4531, 0.6751], ["Y", 0.1768, 0.0356, 0.6777], ["O", 0.5049, 0.9989, 0.9577], ["O", 0.6773, 0.8272, 0.9579], ["O", 0.3326, 0.8183, 0.7096], ["Lu", 0.1778, 0.5559, 0.8734], ["O", 0.1348, 0.9896, 0.7239], ["O", 0.5084, 0.9786, 0.6535], ["O", 0.1205, 0.3539, 0.7613], ["O", 0.4954, 0.4173, 0.9112], ["O", 0.6596, 0.5405, 0.8508], ["O", 0.1608, 0.8422, 0.9574], ["O", 0.6471, 0.0561, 0.8486], ["O", 0.383, 0.3178, 0.7316], ["Lu", 0.6774, 0.9901, 0.9334], ["O", 0.8707, 0.287, 0.7061], ["O", 0.9313, 0.0961, 0.7336], ["O", 0.8612, 0.6398, 0.6537], ["O", 0.1374, 0.3504, 0.9629], ["O", 0.1748, 0.7071, 0.9022], ["Lu", 0.9324, 0.1347, 0.6861], ["O", 0.6514, 0.9566, 0.7101], ["Y", 0.4686, 0.5201, 0.8727], ["Lu", 0.4515, 0.522, 0.751], ["Lu", 0.6609, 0.627, 0.9367], ["O", 0.9864, 0.0015, 0.6562], ["O", 0.32, 0.5418, 0.7169], ["Lu", 0.5146, 0.247, 0.9287], ["Y", 0.3056, 0.3676, 0.9369], ["O", 0.96, 0.4059, 0.8854], ["O", 0.8371, 0.8573, 0.7784], ["O", 0.8501, 0.6938, 0.9619], ["O", 0.5101, 0.9284, 0.8995], ["O", 0.2746, 0.7121, 0.7642], ["O", 0.6219, 0.254, 0.888], ["Lu", 0.3374, 0.8831, 0.9263], ["Lu", 0.146, 0.0187, 0.9311], ["N", 0.7677, 0.8562, 0.8393], ["Lu", 0.5126, 0.3265, 0.6806], ["Lu", 0.7863, 0.4483, 0.8734], ["O", 0.0365, 0.6329, 0.7145], ["O", 0.6403, 0.7262, 0.8966]]}, "definitions": "The barrier for holes is the channel's valence edge less the insulator's, and that for electrons is the insulator's conduction edge less the channel's. By our own rule, the glass's valence edge passes over one filled level for every 20 anions, which in oxides usually puts it 0.2 to 0.7 eV under the highest, and with nitrogen can put it further. Its conduction edge passes over up to as many empty levels that are spread over fewer than ten atoms.", "run_times": ["r²SCAN and HSE06 on the channel's crystal (4 atoms): 11 s on 16 vCPUs (Intel Xeon).", "melt, quench and vibrations of the glass with PET-MAD, 6 runs (97 atoms): 1,347 to 1,767 s each on 4 vCPUs (AMD EPYC).", "r²SCAN relaxation of the glass in the DFT code, 6 runs (97 atoms): 278 to 1,347 s each on 16 vCPUs (Intel Xeon).", "levels of the glass in the DFT code, once with HSE06 and twice with dielectric-dependent PBE0, 6 runs (97 atoms): 680 to 1,071 s each on 16 vCPUs (Intel Xeon).", "melt and quench of the insulator on the channel with PET-MAD, 10 runs (281 atoms): 1,220 to 1,820 s each on 16 vCPUs (AMD EPYC).", "r²SCAN relaxation of the stack in the DFT code, 10 runs (371 atoms): 528 to 1,780 s each on 16 vCPUs (Intel Xeon)."]}